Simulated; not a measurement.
{"formula": "FrKNaSb", "space_group": "P-3m1", "property": "spin–orbit splittings at the band edges", "method": {"name": "r²SCAN with spin–orbit coupling", "program": "dft", "known_error": "In our tests on 11 semiconductors with no atom heavier than tellurium, r²SCAN's split-off energies were typically 5% under the measured ones (in Carrier and Wei, arXiv:cond-mat/0403409), while its gaps are usually too narrow, and its spin splittings have had only one test against measurement (Sakano et al., arXiv:1205.3005)."}, "notes": ["The bands, and so the gap, were made self-consistent with spin–orbit coupling, with no atom moved.", "The crystal has an inversion, which with time reversal keeps every level twofold, so no band's spins are split.", "The remaining notes are on the crystal's structure and ground state.", "Nearly all the compounds of Fr from which the hull is built are copies of like elements' compounds, so a missing competing phase is likelier than usual.", "Without spin–orbit coupling, a narrow gap in r²SCAN+rVV10 of a compound of Sb, Te, Hg or Tl can be too wide as well as too narrow.", "With spin–orbit coupling a gap in r²SCAN+rVV10 is usually too narrow, so it needn't be nearer the real one than the gap without."], "structure": {"cell": {"a": 5.657, "c": 12.15}, "sites": [["Fr", "2d", "1/3", "2/3", 0.0997], ["K", "2d", "1/3", "2/3", 0.4214], ["Na", "2c", 0, 0, 0.2868], ["Sb", "2d", "1/3", "2/3", 0.7216]], "relaxed_in": "r²SCAN+rVV10", "starting_structure": "a guess, made by putting other elements into another crystal's structure, with its cell estimated from like compounds, by learned potentials and a fit to DFT's volumes"}, "values": {"r²SCAN_gap_without_the_coupling_eV": 0.7, "r²SCAN_gap_with_the_coupling_eV": 0.55, "valence_top_at": "Γ", "conduction_bottom_at": "Γ", "valence_spin_splitting_meV": 0, "valence_spin_splitting_coefficient_α_eV_Å": 0, "conduction_spin_splitting_meV": 0, "conduction_spin_splitting_coefficient_α_eV_Å": 0}, "ground_state": {"method": "r²SCAN+rVV10", "program": "dft", "energy_above_hull_meV_per_atom": 10, "magnetic_order": "none"}, "notes_on_the_results": {"notes": ["Without the coupling, neither edge is a threefold level that lies clear of the other bands, so no split-off energy is given."]}, "run_times": {"this_property": ["r²SCAN single point, 2 runs (8 atoms): 8 s (36 k-points) and 29 s (144 k-points) on 4 vCPUs (Intel Xeon).", "r²SCAN single point with band energies, 2 runs (8 atoms, 72 k-points): 16 s (bands at 3 k-points) and 33 s (bands at 68 k-points) on 4 vCPUs (Intel Xeon).", "r²SCAN+SOC single point with band energies (8 atoms, 75 k-points, with a search for the band edges over many further k-points): 77 s on 16 vCPUs (Intel Xeon).", "Together these used 26 vCPU-minutes."]}}